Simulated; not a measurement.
{"formula": "Ba2LaTaO6", "space_group": "C2/m", "property": "refractive index and optical absorption", "method": {"name": "r²SCAN by independent particles, moved to HSE06's gap, without excitons, local fields, phonons or spin–orbit coupling", "program": "dft", "known_error": "In our tests on 54 crystals with direct gaps over 1.2 eV, it missed the refractive index measured below the gap by 3% on average, while Abbe numbers were about a quarter too high, and absorption near the edge was often only half the measured."}, "notes": ["r²SCAN misplaces the f levels of La, so the transitions from or to them are unreliable.", "The onsets share the error of HSE06's gap. In our tests on 35 oxides of early transition metals to which it gave over 4 eV, HSE06's gap was always wider than the measured one, mostly an edge of absorption, by 1.0 eV on average.", "Coordinates of k are in the reciprocal axes of the conventional cell.", "The remaining notes are on the crystal's structure and ground state.", "In a wide-gap oxide of Ti, V, Nb, Ta, Mo or W, the gap in r²SCAN is typically 0 to 15% below the measured edge of absorption, by our tests."], "values": {"refractive_index_at_long_wavelengths": 2.02, "electronic_permittivity": 4.06, "refractive_index_at_589_nm": 2.06, "refractive_index_at_589_nm_by_polarisation": {"along b": 2.05, "at 22° from a": 2.05, "at 14° from c": 2.07}, "birefringence_at_long_wavelengths": 0.019, "birefringence_at_589_nm": 0.021, "abbe_number": 36, "onset_of_direct_absorption_at_1_per_μm_eV": 5.4, "onset_above_band_gap_eV": 0.29, "onset_of_direct_absorption_at_10_per_μm_eV": 5.95, "direct_absorption_at_589_nm_per_μm": 0, "efficiency_of_an_ideal_solar_cell_0.5_μm_thick_by_direct_absorption_percent": 0.0}, "structure": {"cell": {"a": 10.533, "b": 6.095, "c": 6.169, "beta": 125.15}, "sites": [["Ba", "4i", 0.2479, 0, 0.7412], ["La", "2a", 0, 0, 0], ["Ta", "2d", 0, 0.5, 0.5], ["O", "4i", 0.2738, 0, 0.2024], ["O", "8j", 0.0394, 0.269, 0.3145]], "relaxed_in": "r²SCAN", "starting_structure": "a calculated one from the Materials Project"}, "ground_state": {"method": "r²SCAN", "program": "dft", "energy_above_hull_meV_per_atom": 0, "magnetic_order": "none"}, "notes_on_the_results": {"notes": ["Every transition is moved up by 0.97 eV, which makes the least direct gap 5.21 eV, as in HSE06. The band gap in HSE06 is 5.11 eV, and without phonons nothing is absorbed between the two.", "The transition across r²SCAN's least direct gap, at the zone-boundary point k = (1, 0, 0), is forbidden or nearly so: its Kane energy 2|p|²/m is under 0.01 eV. The first transition at that point whose mean Kane energy is 1 eV or more lies 0.88 eV higher.", "Some polarisation reaches 1 per μm at 5.37 eV, and at 5.46 eV all of them do, a spread of 0.09 eV.", "Up to 12 eV, the mean ε₂, smoothed, has peaks of 6.8 at 6.7 eV, 6.1 at 7.5 eV and 4.8 at 11.0 eV."]}, "run_times": {"this_property": ["HSE06 single point with band energies (10 atoms, 3×3×3 k-mesh, bands at 8 k-points): 56 s on 16 vCPUs (AMD EPYC).", "r²SCAN single point with independent-particle optics, 2 runs (10 atoms, 5×5×5 k-mesh): 20 s (1 k-point for the optics, 46 empty bands) and 8.6 min (61 empty bands) on 4 vCPUs (Intel Xeon).", "Together these used 50 vCPU-minutes."]}}